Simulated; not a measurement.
{"film": "amorphous InGaZnO₄ of low density (4.75 g/cm³)", "defect": "a proton", "series": "Protons in whole cells of amorphous In–Ga–Zn oxides, from film to film", "method": "Plane-wave PAW DFT in our DFT code, at the one k-point (¼, ¼, ¼) and at the film's own fixed lattice. r²SCAN found the structures, with the middle of a smooth cutoff at 330 eV in the searches and then at 540 eV. HSE06, DD-PBE0 and HISS are single points at those structures, at 510 eV. DD-PBE0 has 1/ε∞ = 0.337 of exact exchange, by the film's calculated ε∞, and HISS is a double range-separated hybrid. An even number of electrons was relaxed without spin, and then tested for a lower magnetic state in r²SCAN, but not in the hybrids. \"HSE06, relaxed\" has each structure converged again in HSE06. The search alone was at the k-point (½, ½, ½). A site is named by the metals about its O in the perfect film. The proton was relaxed from three starts on every O, and from more on the lower ones, with no anneal of the film. The hydride was relaxed in holes throughout the cell, and again about the lowest. A minimum or a hop wasn't kept if its atoms that move over 0.5 Å are 20 or more, and form a chain across the cell, and so join their own images. A glass can relax for good when it's disturbed. So at low or limiting minima the defect was undone and the film relaxed, and any gain of over 0.05 eV was added back there, and at each minimum that is nearer to that film than to the first. That test can miss a gain, so a low site may still owe some of its depth to one. It can also find a gain that a form hadn't taken, which puts that form too high. At −1, H was also searched throughout the cell as a hydroxyl beside two electrons that metals trap, mostly by drawing two metals together as the O between them made way. That search was at (¼, ¼, ¼), and passed over any form whose undoing left the glass itself lower. Each such form has its own correction for images. It had no hops, so how fast it arises is unknown. The table's energies are r²SCAN single points at 540 eV on the search's structures. An O's lowest minimum may also be one that the search for hops came upon, and the low sites were searched hardest. The cell's lowest were relaxed again at 540 eV. A linear fit of ours, of the hybrids' energies to interatomic distances, then picked any further minima of charge +1 that a hybrid might put under the lowest, and up to three of those were converged too. One was passed over if it lay in another relaxed film, or if its own or a neighbour's undoing showed a gain in r²SCAN, or by that fit one of over half its depth in a hybrid. No value is the fit's. A formation energy has the Fermi level at the same method's conduction edge, with the atoms at rest, counts O from ½O₂ and H from ½H₂, and has Kumagai and Oba's correction for a charge's images, as the mean over the cell's converged structures at that charge. The level is the Fermi level at which the lowest forms that were found at the two charges tie, wherever they lie in the cell. It's counted from that edge, so one in the gap is negative. Lengths, charges and harmonic wavenumbers are r²SCAN's. In, Ga and Zn count as bonded to O within 2.65, 2.35 and 2.5 Å, and to H within 2.45, 2.2 and 2.25. A bond to O is broken or made if it passes that by 0.15 Å on both sides.", "film's_making": "The film is modelled by 8 cubic, periodic and stoichiometric cells of 168 atoms, with no surface and no hydrogen of their own. A learned potential cooled each from a melt, at 10 K/ps from 1,900 to 700 K, in a swollen box that it then released, which left it less dense, with wider voids. r²SCAN relaxed the cells to zero pressure, though a cube keeps a shear stress of about 1 GPa, and aged them: it put a vacancy (neutral, and +2) or a proton at each O, or a hydride beside each metal atom, relaxed, undid that and relaxed again, and kept any form that was over 0.04 eV lower with no O–O or metal–metal bond. A wider search can still find lower ones. A sputtered or ALD film isn't made so, and its structure may differ.", "known_errors": "In six cells of different compositions, r²SCAN's search for the proton went on with more starts at every O and about 70% more hops, which lowered the lowest site in one, by 0.06 eV. An anneal by a learned potential, of 32 ps at up to 900 K, then led to a deeper site in two, by 0.12 and 0.18 eV (9 and 15% of the long-range barrier), or in all six, by up to 0.5, if changes that span the cell count. None of those cells was of lowered density. Some of a site's depth in a hybrid may be a gain of the film's that r²SCAN lacks. The remaining tests were of defects at single sites in such films. Forms in five compositions were relaxed again in cells eight times as large, in r²SCAN at the lower cutoff and with no new search. Some bare vacancies then gave their electrons to the band, and fell by 0.4 to 1.5 eV (30% of r²SCAN's gap or more), so the small cell can hold forms that a film wouldn't. They were all three neutral ones whose filled level lay within 0.3 eV of the conduction edge, three of 13 from there to 0.7, and seven of nine at +1 within 0.6, but none of 13 deeper forms. With electrons kept at the defect, 39 levels moved by 0.05 eV (root mean square; 4% of that gap), and 81 formation energies by 0.06, but 20 others, in which more than five atoms move over 0.5 Å, by 0.18 (15%). At the same structures, 16 r²SCAN levels differed in VASP by 0.04 eV, and 40 formation energies by 0.07 (root mean squares; 3 and 5% of the gap). From each method's conduction edge, 29 levels lay on average 0.57 eV higher in r²SCAN than in the RPA with G₀W₀'s edge, and 0.40 higher in HSE06 (19 and 14% of G₀W₀'s gap). DD-PBE0's and HISS's differed from the RPA's by 2 and 5% of it (root mean squares), though their gaps are 17% wider. Those tests were made before the hydroxyl was searched at −1. With about twice the starts its energy stayed within 0.05 eV at 17 of 24 sites, fell at six, by up to 0.3 eV (about 25% of r²SCAN's gap), and rose at one, by 0.4. A site then also starts from the whole cell's other minima, which lowered about one in eight, by a median of 0.3 eV and up to 1.2. Others may be missed by as much. In cells eight times as large, 20 forms with two electrons trapped beside one H were relaxed again too. Five of the nine whose filled level lay over r²SCAN's conduction edge or within 0.3 eV of it gave them to the band, but none of 11 deeper ones. With their electrons kept, their levels moved by 0.05 eV (root mean square; 3% of r²SCAN's gap). With the hydroxyl, 13 r²SCAN levels differed in VASP by 0.02 eV (2% of the gap), and 11 lay on average 0.57 eV over the RPA's, HSE06's 0.36 over, DD-PBE0's 0.04 under and HISS's 0.06 over (19, 12, 1 and 2% of G₀W₀'s gap). The correction for images puts its whole charge at the H, which by a model of two point charges lowers its level by about 0.02 eV.", "lab_check": "We found no measured thermodynamic level or formation energy of this defect in an amorphous film, so those and their trends with composition are unchecked. r²SCAN and HSE06 make H a shallow donor in crystalline ZnO, In₂O₃ and β-Ga₂O₃, as H or muonium is observed to be, while DD-PBE0 and HISS put its (+1/−1) level 0.3 eV under β-Ga₂O₃'s conduction edge. In dense amorphous InGaZnO₄ each method makes the lowest H⁺ stabler than the lowest H⁻ up to the conduction edge, in all eight cells, and in HSE06 no neutral atom was stable at any of 58 sites, as measured carriers and muons imply. A hydroxyl beside two trapped electrons, which was searched after that check, is stabler than the cell's lowest H⁺ at the edge in one of them in DD-PBE0 and HISS, and in none in r²SCAN or HSE06. With no bar set, H⁻'s filled level there (at the 50 or so sites where it stood out from the valence band) was on average 27% shallower in HSE06 than a measured state that grows with H but may be OH's, and 3 to 6% deeper in HISS and DD-PBE0. Five of hydrogen's harmonic wavenumbers in crystalline ZnO and In₂O₃ were 5.3% from measured ones in r²SCAN (root mean square, with the stretches' anharmonicity taken out), which just misses our bar of 5%. HSE06's gap of amorphous InGaZnO₄ is 21% under measured ones, and DD-PBE0's and HISS's are 8 to 9% over.", "cell": {"name": "cell 2", "atoms": "In24 Ga24 Zn24 O96", "side_Å": 13.91, "film's_density_g/cm³": 4.75, "defects_per_cm³": "4e+20"}, "table_in_r²SCAN": {"columns": "the O and its metals; and at its lowest minimum, H's distances to that O and to the next in Å, the furthest move of an atom of the film in Å, and the energy. Energies are in eV, over the table's lowest.", "rows": ["72 InGaZn 0.974 2.39 0.5 1.01", "73 In3 0.976 1.80 0.8 0.71", "74 InGaZn 0.969 3.15 0.4 1.41", "75 Ga2Zn 0.975 2.46 1.1 2.00", "76 In3 0.996 1.77 1.9 0.80", "77 In4 0.987 1.85 0.7 1.14", "78 In3 0.971 2.86 0.3 1.14", "79 InZn2 0.972 2.05 1.8 0.49", "80 InGa2 0.992 1.65 0.6 0.69", "81 Ga2Zn 0.969 2.85 0.7 0.78", "82 InZn2 0.971 2.31 0.4 0.89", "83 InGaZn 1.031 1.56 0.7 1.02", "84 InGaZn 0.973 2.23 0.7 0.67", "85 InGaZn 0.966 3.02 0.3 0.64", "86 InGaZn 0.987 1.75 0.2 1.19", "87 In2Zn2 0.984 1.98 0.6 1.30", "88 InGaZn2 0.973 2.36 0.6 1.08", "89 In2GaZn 1.035 1.47 0.8 0.90", "90 GaZn2 0.969 2.38 1.1 0.70", "92 InGaZn 0.971 2.31 0.3 0.85", "93 Ga2Zn 0.969 2.20 0.6 0.52", "94 InZn3 0.997 1.74 1.5 1.05", "95 Ga2Zn 0.973 2.26 0.6 1.03", "96 InGaZn 0.965 2.44 1.4 0.67", "97 In2Zn 0.973 2.13 0.5 0.64", "98 In2Ga 0.971 2.93 0.2 0.88", "99 Ga3 0.982 2.00 0.6 0.88", "100 InGaZn2 1.021 1.60 0.5 1.61", "101 InZn3 0.992 1.79 0.6 0.92", "102 Ga2Zn 0.973 2.59 0.3 1.68", "103 In2Ga 0.989 1.72 1.5 0.54", "104 GaZn2 0.975 2.29 0.8 1.24", "105 In2Ga 0.965 2.94 0.6 0.52", "106 In2Ga 0.969 2.20 0.4 0.51", "107 InZn2 0.976 2.42 0.6 0.50", "108 In2GaZn 1.003 1.70 0.7 1.29", "109 InGaZn 0.971 2.30 0.4 1.24", "110 In2Ga 1.000 1.62 0.3 1.16", "111 In2Ga 0.983 2.04 1.8 0.94", "112 Ga2Zn 0.961 3.11 2.4 0.00", "113 In2Zn 0.987 1.82 0.2 0.19", "114 In2Zn2 0.977 2.10 0.8 0.70", "115 InGaZn 0.969 2.47 0.4 0.83", "116 InGaZn2 1.041 1.48 1.1 1.03", "117 InGaZn 0.968 2.35 0.5 1.00", "118 In2Ga 0.963 3.38 0.5 0.48", "119 InGaZn2 1.000 1.66 0.7 1.81", "120 InGaZn2 0.979 2.09 0.8 1.75", "121 In2Zn2 0.980 1.99 1.4 0.62", "122 InGaZn 0.977 2.58 0.3 1.06", "123 In2Ga 0.974 2.38 0.6 1.43", "124 In2GaZn 1.015 1.71 1.2 1.40", "125 InGa2 0.969 2.15 1.7 0.32", "126 In2Zn2 1.025 1.50 2.1 0.63", "127 InGa2 0.967 2.56 1.1 1.10", "128 In2GaZn 0.980 2.00 0.7 1.13", "129 InGaZn 1.027 1.59 0.3 0.94", "130 In2Ga 0.963 2.94 1.0 0.93", "131 InGa2 0.971 2.53 0.7 1.07", "132 InGaZn 1.000 1.69 0.4 1.36", "133 Ga2Zn 0.973 2.52 0.3 1.36", "134 Zn4 0.978 2.13 1.3 0.67", "135 GaZn2 0.966 2.83 0.8 0.75", "137 InGa2 0.981 1.97 0.5 0.48", "138 In2Zn2 0.991 1.70 0.4 0.50", "139 InZn3 0.974 2.51 0.8 1.05", "140 In2Ga 1.008 1.63 0.6 0.71", "141 InGa2 0.970 2.77 0.7 1.26", "142 In3Zn 0.981 1.86 0.7 0.89", "143 In2Ga 0.968 2.70 0.2 1.21", "144 Ga3Zn 0.974 2.45 1.8 1.33", "145 GaZn2 0.967 3.09 1.5 1.14", "146 In3 0.984 1.86 0.4 1.18", "147 InGa2 1.019 1.51 1.0 1.56", "148 InGaZn 0.973 2.45 0.2 0.89", "149 In3 0.972 2.67 0.3 1.46", "150 Ga2Zn 1.000 1.75 0.4 1.80", "151 InZn2 0.975 2.12 0.7 0.17", "152 InZn2 0.989 2.02 0.5 0.99", "153 InGaZn 1.003 1.56 0.9 0.72", "154 InGaZn 0.993 1.77 1.1 0.93", "155 In2Ga 1.001 1.70 0.3 1.19", "156 InGa2 0.970 2.48 0.4 0.95", "157 InZn2 0.985 1.71 0.9 0.92", "158 Ga2Zn 1.060 1.40 0.8 1.29", "159 InGa2 1.033 1.52 0.5 0.98", "160 InGa2 1.012 1.68 0.2 1.41", "161 GaZn3 0.986 2.03 1.5 0.96", "162 In2Ga 0.979 1.99 0.3 1.11", "163 In2Ga 0.968 3.11 0.2 1.01", "164 InZn2 0.969 2.55 0.3 0.46", "165 Ga2Zn 0.983 2.29 0.4 1.56", "166 In3Ga 0.985 1.90 0.4 1.08", "167 InGaZn 0.965 2.96 0.8 0.86"], "mean_eV": 0.98, "standard_deviation_eV": 0.38, "mean_by_metals_eV": {"InZn2": "0.63 at 7 sites", "In2Zn2": "0.75 at 5 sites", "In2Ga": "0.90 at 14 sites", "GaZn2": "0.96 at 4 sites", "InGaZn": "0.96 at 18 sites", "InGa2": "0.98 at 10 sites", "InZn3": "1.01 at 3 sites", "In3": "1.06 at 5 sites", "In2GaZn": "1.18 at 4 sites", "Ga2Zn": "1.20 at 10 sites", "InGaZn2": "1.46 at 5 sites"}}, "O_on_which_no_minimum_was_kept": {"InGa2": 1, "In2Ga": 1}, "cell's_gap_eV": {"r²SCAN": 1.58, "HSE06": 2.71, "DD-PBE0": 4.26, "HISS": 3.59, "HSE06, relaxed": 2.72}, "lowest_at_charge_+1": [{"site": "O 112 (Ga2Zn)", "its_metals_in_the_perfect_film_(and_how_many_O_each_has)": "Ga at 1.82 Å (4 O), Ga at 1.84 Å (4 O), Zn at 2.01 Å (4 O)", "hydrogen_is": "a hydroxyl", "hydrogen": [{"nearest_O_Å": 0.961, "next_O_Å": 3.11, "between_those_O_Å": 3.11, "nearest_O's_metals": "Zn at 1.92 Å (4 O), Zn at 1.99 Å (4 O)", "Bader_charge_e": 0.59}], "H's_wavenumbers_cm⁻¹": [3827, 940, 478], "film's_change": {"furthest_move": "O by 2.44 Å", "move_over_0.5_Å": "4 O, 2 Zn and 2 Ga", "bonds_broken": "2 Ga–O and 2 Zn–O", "bonds_made": "2 Ga–O and 2 Zn–O"}, "atoms_within_3.5_Å_xyz": "H 0.00 0.00 0.00; O -0.88 0.30 0.26; Zn -1.78 1.30 -1.11; Zn -1.41 -0.03 2.15; O 0.77 2.75 1.22", "formation_energy_eV": {"r²SCAN": -1.12, "HSE06": -1.04, "DD-PBE0": -0.38, "HISS": -0.7, "HSE06, relaxed": -1.01}}, {"site": "O 151 (InZn2)", "its_metals_in_the_perfect_film_(and_how_many_O_each_has)": "Zn at 1.85 Å (3 O), Zn at 1.91 Å (4 O), In at 2.08 Å (6 O)", "hydrogen_is": "a hydroxyl", "hydrogen": [{"nearest_O_Å": 0.975, "next_O_Å": 2.14, "between_those_O_Å": 2.81, "nearest_O's_metals": "Zn at 2.09 Å (4 O), Zn at 2.11 Å (4 O), In at 2.26 Å (6 O)", "Bader_charge_e": 0.6}], "H's_wavenumbers_cm⁻¹": [3600, 941, 849], "film's_change": {"furthest_move": "O by 0.71 Å", "move_over_0.5_Å": "1 O and 1 Zn", "bonds_made": "1 Zn–O"}, "atoms_within_3.5_Å_xyz": "H 0.00 0.00 0.00; O 0.40 0.08 -0.89; O 0.62 -1.41 1.48; Zn -1.28 -0.58 -1.98; In 1.85 -1.59 -0.44; Zn 1.73 1.68 -0.83; O -2.23 -1.23 -0.50; O 3.14 -0.10 0.28; O 0.33 -3.15 -0.62; Ga -0.23 -3.05 1.13; O 0.56 2.86 -1.79", "formation_energy_eV": {"r²SCAN": -0.95, "HSE06": -0.75, "DD-PBE0": -0.12, "HISS": -0.39, "HSE06, relaxed": -0.72}}], "lowest_H⁻_at_charge_−1,_from_181_starts": [{"hydrogen_is": "H on metal", "hydrogen": [{"nearest_O_Å": 2.998, "its_metals": "Zn at 1.57 Å (3 O)", "Bader_charge_e": -0.43}], "H's_wavenumbers_cm⁻¹": [1657, 520, 481], "film's_change": {"furthest_move": "Zn by 0.74 Å", "move_over_0.5_Å": "1 Zn and 1 O"}, "atoms_within_3.5_Å_xyz": "H 0.00 0.00 0.00; Zn -1.24 0.38 -0.89; Zn -1.85 0.38 2.05; O -2.78 1.02 0.47; O -0.60 2.03 2.18; O -0.88 -1.09 2.71; O -2.35 -1.14 -1.64; Ga 1.26 1.81 2.30; O -1.50 1.67 -2.33; In 1.05 -1.60 2.66; O -0.33 3.31 -0.53; O 1.98 0.21 2.74", "formation_energy_eV": {"r²SCAN": 0.4, "HSE06": 0.29, "DD-PBE0": -0.29, "HISS": 0.03, "HSE06, relaxed": 0.26}}, {"hydrogen_is": "H on metal", "hydrogen": [{"nearest_O_Å": 2.661, "its_metals": "In at 1.89 Å (5 O), In at 1.91 Å (5 O)", "Bader_charge_e": -0.46}], "H's_wavenumbers_cm⁻¹": [1506, 866, 578], "film's_change": {"furthest_move": "Zn by 1.92 Å", "move_over_0.5_Å": "1 Zn and 3 O", "bonds_broken": "1 In–O and 1 Zn–O", "bonds_made": "1 Ga–O and 1 Zn–O"}, "atoms_within_3.5_Å_xyz": "H 0.00 0.00 0.00; In 0.02 1.49 -1.16; In -0.31 -1.88 -0.17; O 1.52 2.15 0.35; O -2.17 -1.37 -0.99; O 1.15 -2.06 -1.74; O -1.26 0.67 -2.64; O 1.75 0.91 -2.30; O 1.86 -0.05 2.45; O 1.32 -2.61 1.05; Ga 2.39 -0.75 -1.95; Ga 1.56 1.74 2.15; O -1.07 3.00 -0.12; O -1.54 -2.35 1.63; Zn 2.73 -1.34 1.27; O 3.43 -0.41 -0.41", "formation_energy_eV": {"r²SCAN": 0.42, "HSE06": 0.32, "DD-PBE0": -0.27, "HISS": 0.1, "HSE06, relaxed": 0.29}}], "level_(+1/−1)_with_H⁻_alone_at_−1,_from_the_conduction_edge_eV": {"r²SCAN": 0.76, "HSE06": 0.67, "DD-PBE0": 0.04, "HISS": 0.36, "HSE06, relaxed": 0.63}, "methods_agree_on_its_sign": true, "lowest_hydroxyls_beside_two_trapped_electrons_at_charge_−1,_from_360_starts": [{"hydrogen_is": "a hydroxyl", "hydrogen": [{"nearest_O_Å": 0.963, "next_O_Å": 2.94, "between_those_O_Å": 2.84, "nearest_O's_metals": "Zn at 2.01 Å (4 O), Ga at 2.07 Å (5 O)", "Bader_charge_e": 0.56}], "trapped_electrons": {"of_the_highest_filled_level": "In with 3 O has 20% (and gains 0.73 e), Zn with 3 O has 13% (and gains 0.28 e), Zn with 3 O has 8% (and gains 0.20 e)", "closest_of_those_metals": "Zn–Zn at 2.65 Å, against 2.76 in the perfect film"}, "H's_wavenumbers_cm⁻¹": [3804, 926, 384], "film's_change": {"furthest_move": "O by 2.80 Å", "move_over_0.5_Å": "1 O, 1 In and 1 Zn", "bonds_broken": "1 In–O and 2 Zn–O", "bonds_made": "1 Ga–O and 1 Zn–O"}, "atoms_within_3.5_Å_xyz": "H 0.00 0.00 0.00; O -0.70 0.52 0.40; Zn -2.37 0.50 -0.72; Ga -0.02 1.52 2.08; O 0.55 -0.02 2.89; O 1.14 2.87 1.35; In -0.87 -1.57 2.93", "formation_energy_eV": {"r²SCAN": -0.44, "HSE06": -0.68, "DD-PBE0": -1.18, "HISS": -0.77, "HSE06, relaxed": -0.71}, "notes": ["The film doesn't go back once this form is undone, but in r²SCAN stays 0.36 eV over where it began, which could hide a gain of its own."]}], "that_level_with_the_lower_of_H⁻_and_a_hydroxyl_beside_two_trapped_electrons_eV": {"r²SCAN": 0.34, "HSE06": 0.18, "DD-PBE0": -0.4, "HISS": -0.04, "HSE06, relaxed": 0.15}, "methods_agree_on_that_one's_sign": false, "notes": ["The defect was undone at 66 minima of charge +1, and the film gained under 0.05 eV at each."], "run_times": ["rough r²SCAN relaxations of a search, in our DFT code, 174 runs (168 to 169 atoms): 183 to 3,220 s each on 4 vCPUs (AMD EPYC, Intel Xeon).", "r²SCAN single points at the search's sites, with the search for lower states, in our DFT code, 4 runs (169 atoms): 88 to 134 s each on one H200.", "r²SCAN single points at the search's sites, with the search for lower states, in our DFT code (169 atoms): 15 s on one H100.", "r²SCAN relaxation and single point, in our DFT code, 6 runs (168 to 169 atoms): 13 to 24 s each on one H200.", "single points in HSE06, DD-PBE0, HISS, with the search for lower states, in our DFT code, 18 runs (168 to 169 atoms): 40 to 63 s each on one H200.", "HSE06 relaxation and single point, in our DFT code, 6 runs (168 to 169 atoms): 22 to 40 s each on one H200.", "rough r²SCAN relaxations of a search, in our DFT code (168 atoms): 14 s on one H200.", "single points in r²SCAN, HSE06, DD-PBE0, HISS, with the search for lower states, in our DFT code (168 atoms): 138 s on one H200.", "single points in HSE06, with the search for lower states, in our DFT code (168 atoms): 42 s on one H200.", "the whole cell's rough r²SCAN force constants, by finite differences, in our DFT code, 15 runs (169 atoms): 146 to 379 s each on one H200.", "r²SCAN saddle search and single point, in our DFT code, 12 runs (169 atoms): 15 to 30 s each on one H200.", "HSE06 saddle search and single point, in our DFT code, 12 runs (169 atoms): 31 to 55 s each on one H200.", "the molecule H₂ in each method, in our DFT code (2 atoms): 55 s on one H200.", "r²SCAN saddle search and single point, in our DFT code, 4 runs (169 atoms): 268 to 625 s each on 8 vCPUs (AMD EPYC, Intel Xeon).", "single points in HSE06, DD-PBE0, HISS, with the search for lower states, in our DFT code, 5 runs (169 atoms): 43 to 84 s each on one H100.", "HSE06 saddle search and single point, in our DFT code, 4 runs (169 atoms): 33 to 50 s each on one H100.", "the whole cell's rough r²SCAN force constants, by finite differences, in our DFT code, 4 runs (169 atoms): 173 to 198 s each on one H100.", "r²SCAN force constants by finite differences, in our DFT code, 5 runs (169 atoms): 11 to 20 s each on one H200.", "r²SCAN relaxation and single point, in our DFT code, 2 runs (168 to 169 atoms): 196 to 256 s each on 8 vCPUs (AMD EPYC).", "HSE06 relaxation and single point, in our DFT code (169 atoms): 51 s on one H100.", "r²SCAN force constants by finite differences, in our DFT code (169 atoms): 547 s on 8 vCPUs (AMD EPYC)."]}